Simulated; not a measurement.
{"formula": "Ba2BiInSe5", "space_group": "Cmc2_1", "property": "relaxed structure and ground state", "method": {"name": "optB88-vdW", "program": "VASP 6.6.1", "in_general": "The crystal is relaxed with density functional theory in VASP, a plane-wave PAW code, using optB88-vdW, a nonlocal van der Waals functional, with spin. DFT starts from a learned potential's guess (PET-MAD or PET-OMat) where that lies near the starting structure, and from the starting structure too where the guess goes far. A few collinear magnetic orders are tried wherever a moment survives, and the relaxation keeps the starting symmetry unless such an order lowers it. All this is at 0 K, for perfectly ordered crystals, without zero-point energy, spin–orbit coupling or a Hubbard U. VASP gives the energies, forces and stresses, and our own optimiser moves the atoms and the cell, with the stress corrected for the finite cutoff.", "caveats": ["Spin–orbit coupling, which is left out, may narrow or close this gap. In our tests on 266 insulators with bismuth, pooled over methods from PBE and r²SCAN to hybrids and G₀W₀, it took 0.45 eV off the gap in the median, and up to 1.7."]}, "structure": {"cell": {"a": 4.358, "b": 19.251, "c": 13.265}, "sites": [["Ba", "4a", 0, 0.1132, 0], ["Ba", "4a", 0, 0.1286, 0.3731], ["Bi", "4a", 0, 0.217, 0.6629], ["In", "4a", 0, 0.4422, 0.2432], ["Se", "4a", 0, 0.0449, 0.6292], ["Se", "4a", 0, 0.2837, 0.0151], ["Se", "4a", 0, 0.3121, 0.3211], ["Se", "4a", 0, 0.3599, 0.6843], ["Se", "4a", 0, 0.4956, 0.9156]], "relaxed_in": "optB88-vdW", "starting_structure": "a measured one from the Crystallography Open Database", "before_relaxation": {"space_group": "Cmc2_1", "cell": {"a": 4.328, "b": 19.117, "c": 13.181}, "sites": [["Ba", "4a", 0, 0.1128, 0], ["Ba", "4a", 0, 0.1284, 0.3758], ["Bi", "4a", 0, 0.218, 0.6638], ["In", "4a", 0, 0.4408, 0.2426], ["Se", "4a", 0, 0.0444, 0.6325], ["Se", "4a", 0, 0.2837, 0.0185], ["Se", "4a", 0, 0.3123, 0.321], ["Se", "4a", 0, 0.3587, 0.6855], ["Se", "4a", 0, 0.4965, 0.9127]]}}, "values": {"volume_Å3_per_atom": 30.91, "density_g_per_cm3": 5.93, "formation_energy_eV_per_atom": -1.297, "band_gap_eV": 0.97, "least_direct_gap_eV": 1.09, "magnetic_order": "none"}, "measured": ["Measured at an unlisted temperature: a = 4.328 Å, b = 19.117 Å and c = 13.181 Å (Lin et al., Journal of Materials Chemistry, 2012; COD 7215114). The relaxed volume is 2.0% larger. In the measured cell, the relaxed fractional coordinates put every atom within 0.06 Å of its measured place."], "notes_on_the_results": {"notes": ["Relaxed Ba₂BiInSe₅: space group Cmc2_1, 18 atoms in the primitive cell, 30.91 Å³ per atom, 5.93 g/cm³", "Neighbours: Ba1 and Ba2 have 8 Se at 3.28 to 3.76 Å. Bi has 6 Se at 2.76 to 3.34 Å [BiSe₆ octahedron, uneven bonds, angles 85 to 96°]. In has 4 Se (1 at 2.58, 2 at 2.66 and 1 at 2.71 Å) [InSe₄ tetrahedron, angles 95 to 117°]. Se1 has 2 In at 2.66 Å (110° apart), 1 Bi at 3.34 Å and 2 Ba at 3.49 and 3.76 Å. Se2 has 2 Bi at 2.93 Å (96° apart) and 3 Ba (1 at 3.29 and 2 at 3.34 Å). Se3 has 1 In at 2.71 Å, 2 Bi at 3.08 Å and 3 Ba (2 at 3.53 and 1 at 3.60 Å). Se4 has 1 Bi at 2.76 Å and 4 Ba (2 at 3.32 and 2 at 3.33 Å). Se5 has 1 In at 2.58 Å and 4 Ba (2 at 3.28 and 2 at 3.34 Å). The shortest Bi–In distance is 3.91 Å.", "Formation energy: −1.297 eV per atom, from bcc Ba (space group Im-3m), rhombohedral Bi (space group R-3m), tetragonal In (space group I4/mmm) and trigonal Se (space group P3_121).", "Magnetism: no moments survive from a start with parallel spins.", "Band gap (optB88-vdW): 0.97 eV, indirect, from a point near k = (0.26, 1, 0) to Γ. The least direct gap is 1.09 eV, at Γ. Spin–orbit coupling, which is left out, may narrow or close this gap. In our tests on 266 insulators with bismuth, pooled over methods from PBE and r²SCAN to hybrids and G₀W₀, it took 0.45 eV off the gap in the median, and up to 1.7. Here k is in the reciprocal axes of the conventional cell."]}, "run_times": {"this_calculation": ["VASP, optB88-vdW single point, 2 runs (18 atoms): 96 s (10 k-points, spin-polarised, light settings) and 3.0 min (40 k-points) on 32 vCPUs.", "The learned potential PET-OMat, finite-difference Hessian to precondition DFT's relaxation (18 atoms): 11 s on 4 vCPUs (AMD EPYC).", "VASP, optB88-vdW relaxation (18 atoms, 10 k-points, 4 steps): 4.2 min on 32 vCPUs (AMD EPYC).", "VASP, optB88-vdW single point with band energies (18 atoms, 20 k-points, bands at 68 k-points): 8.4 min on 32 vCPUs (AMD EPYC).", "Together these used 9.2 vCPU-hours."]}}